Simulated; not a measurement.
{"formula": "RbAcTe2O8", "space_group": "C2/m", "property": "relaxed structure and formation energy", "method": {"name": "r²SCAN", "program": "our DFT code", "known_error": "On oxides and halides in our tests, it missed measured formation enthalpies by 0.07 eV per atom and volumes by 1% on average."}, "notes": ["A learned potential took the relaxation's first steps, and DFT finished it. No distortion of lower symmetry was looked for, except any that an order of spins or orbitals brings, so the crystal may be unstable against one.", "The values with spin–orbit coupling rest on a further run, with no atom moved. All the others leave it out. In our tests on six compounds, our DFT code and VASP differed by 0.01 eV per atom on average in the coupling's effect on the formation energy.", "The hull is built from a list of measured and predicted phases of these elements, in the same method. Most of those were relaxed by a learned potential and then loosely by DFT, which in a few left the potential's cell as it was.", "A label such as Te1 counts that element's sites, in the structure's order.", "The formation energy is relative to bcc Rb, fcc Ac, trigonal Te and O₂ molecules.", "Our list of phases has no other structure of this formula, so none was compared.", "Actinium has no stable isotope, so this crystal is radioactive.", "The gap in r²SCAN is typically 20 to 30% too narrow, by our tests."], "values": {"formation_energy_eV_per_atom": -1.838, "energy_above_hull_meV_per_atom": 0, "cohesive_energy_eV_per_atom": 4.47, "band_gap_eV": 2.55, "gap_is_direct": false, "least_direct_gap_eV": 2.77, "density_g_per_cm3": 6.11, "volume_Å3_per_atom": 15.76, "magnetic_order": "none", "formation_energy_with_spin_orbit_eV_per_atom": -1.825, "band_gap_with_spin_orbit_eV": 2.56, "least_direct_gap_with_spin_orbit_eV": 2.77, "dimensions_of_bonding": 3, "is_polar": false, "nearest_neighbours_Å": {"Te–O": 1.83, "Ac–O": 2.45, "Rb–O": 2.85}, "neighbours": {"Rb": "9 O (8 at 2.85 to 3.18 and 1 at 3.61 Å) [2 more O at 3.78 Å]", "Ac": "8 O at 2.45 to 2.81 Å", "Te1 and Te2": "6 O at 1.83 to 2.13 Å [TeO₆ octahedron, uneven bonds, angles 74 to 105°]", "O1": "1 Te at 1.86 Å, 2 Ac at 2.73 Å and 2 Rb at 3.01 and 3.61 Å", "O2": "3 Te at 2.13 Å and 1 Rb at 2.85 Å", "O3 and O4": "1 Te at 1.83 to 1.84 Å, 1 Ac at 2.45 to 2.54 Å and 1 Rb at 2.94 to 2.98 Å", "O5": "2 Te at 1.96 and 2.04 Å (108° apart), 1 Ac at 2.81 Å and 1 Rb at 3.18 Å"}, "shortest_distances_of_other_pairs_Å": {"Rb–Te": 3.58, "Rb–Rb": 3.65}, "lowest_mixture_of_other_formulas": [{"formula": "Ac2Te2O9", "space_group": "P-1", "share_of_atoms": 0.542, "formation_energy_eV_per_atom": -2.238, "structure_is_by_analogy": true}, {"formula": "Rb2Te2O7", "space_group": "Pbam", "share_of_atoms": 0.458, "formation_energy_eV_per_atom": -1.35, "structure_is_by_analogy": true}], "energy_above_that_mixture_meV_per_atom": -7}, "structure": {"cell": {"a": 10.816, "b": 11.036, "c": 7.674, "beta": 124.31}, "sites": [["Rb", "4i", 0.1808, 0, 0.5334], ["Ac", "4g", 0, 0.2116, 0], ["Te", "4h", 0, 0.3456, 0.5], ["Te", "4i", 0.2954, 0, 0.0714], ["O", "4i", 0.0877, 0, 0.9168], ["O", "4i", 0.4828, 0, 0.6523], ["O", "8j", 0.0532, 0.2446, 0.3644], ["O", "8j", 0.1719, 0.3758, 0.0576], ["O", "8j", 0.2077, 0.3783, 0.7305]], "relaxed_in": "r²SCAN", "before_relaxation": {"source": "a guess, made by putting other elements into another crystal's structure, and relaxing or resizing it with learned potentials", "space_group": "C2/m", "cell": {"a": 10.731, "b": 11.005, "c": 7.64, "beta": 124.1}, "sites": [["Rb", "4i", 0.1803, 0, 0.5325], ["Ac", "4g", 0, 0.2111, 0], ["Te", "4h", 0, 0.3447, 0.5], ["Te", "4i", 0.2947, 0, 0.0702], ["O", "4i", 0.0843, 0, 0.914], ["O", "4i", 0.4831, 0, 0.6541], ["O", "8j", 0.0522, 0.244, 0.3596], ["O", "8j", 0.1716, 0.3739, 0.059], ["O", "8j", 0.2108, 0.3774, 0.7316]]}}, "notes_on_the_results": {"notes": ["Through its 8 O, Ac shares edges with 1 Ac and 2 Te, and corners with 6 Te. Through its 6 O, Te1 shares edges with 3 Te, and corners with 4 Ac. Through its 6 O, Te2 shares edges with 2 Ac and 2 Te, and corners with 2 Ac. That count leaves out Rb.", "The relaxed crystal is itself among the listed phases, one built by analogy with a form of RbLaW₂O₈.", "No moments survive from a start with parallel spins.", "The band gap is indirect, from the zone-boundary point k = (1, 0, −0.5) to Γ. The least direct gap lies at Γ. Here k is in the reciprocal axes of the conventional cell."]}, "run_times": {"relaxation_and_ground_state": ["The learned potential PET-MAD, first guess at the structure, which DFT may not use (24 atoms): 8 s on 4 vCPUs (AMD EPYC).", "Our DFT code, r²SCAN single point, 2 runs (24 atoms): 30 s (24 k-points) and 97 s (3×3×3 k-mesh, spin-polarised) on 4 vCPUs (Intel Xeon).", "Our DFT code, r²SCAN single point (24 atoms, 100 k-points): 25 s on 16 vCPUs (Intel Xeon).", "Our DFT code, r²SCAN relaxation (24 atoms, 3×3×3 k-mesh, 8 steps): 72 s on 16 vCPUs (Intel Xeon).", "Our DFT code, r²SCAN single point with band energies, 2 runs (24 atoms, 3×3×3 k-mesh): 13 s (bands at 26 k-points) and 27 s (bands at 68 k-points) on 16 vCPUs (Intel Xeon).", "Our DFT code, r²SCAN+SOC single point with band energies (24 atoms, 24 k-points, bands at 11 k-points): 2.1 min on 16 vCPUs (Intel Xeon).", "Together these used 79 vCPU-minutes."]}}